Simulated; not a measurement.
{"material": "Im-3m Li(110) on P4/mmm BaNb₄O₆(001)", "family": "joints between two conductors", "design": {"substrate": "BaNb4O6", "film": "Li", "fit": 1}, "method": "One abrupt interface between two stoichiometric slabs in vacuum, at 0 K, with the film strained to the substrate. Indices are on the axes of each space group's standard setting. Each crystal was relaxed beforehand in r²SCAN+rVV10 in VASP. The learned potential PET-MAD ranked its faces and endings, and with D3 chose the arrangement, and but for magnetic metals and some other magnets set the film's thinning and inner displacements and each slab's far face, which DFT holds as they are. r²SCAN+rVV10 in our DFT code (PAW, 480 eV, dipole correction) relaxed up to 6 Å on each side of the interface, and the same atoms of each slab alone, for up to three pairs of endings. The values are those of the pair with the highest work of separation less the cost of its two cuts, which is the potential's less what the bare slabs gain in DFT.", "check_against_measurements": {"summary": "The works were compared with published values for 30 pairs. The 6 pairs of solid elements, whose values rest on estimated surface energies, were 0.27 J/m² off (root mean square), but the 24 of a metal on a carbide, nitride or boride, mostly measured as liquid drops and then raised by 28% (the median by which the solid metals' calculated surface energies exceed their liquids' measured surface tensions), were 1.3 J/m² too high on average, and their differences hardly beat predicting none (1.15 against 1.26 J/m²). The work functions of 41 faces, nearly all of elements, were 0.31 eV off, and 0.11 eV too low on average. Works between other compounds, and the distance, are unchecked. About a fifth of the library was added after this comparison: most of its magnets, ordered alloys and semimetals, every crystal of over 24 atoms, and those with Pr, Nd or a noble gas.", "properties": {"work of separation": {"bar": "missed, with an error in a change of 1.18 J/m², against a bar of 0.45 and 1.44 for predicting no change", "least_change_taken_as_resolved": "1.45 J/m²"}, "contact potential": {"bar": "missed, with an error in a change of 0.41 eV, against a bar of 0.30 and 0.82 for predicting no change", "least_change_taken_as_resolved": "0.45 eV"}}}, "warnings": ["Nothing tests whether the two crystals would react, or whether this interface could be grown. Other faces, endings or oxygen contents can give very different values."], "caution": "Some of these results are doubtful; see the notes after them.", "substrate": {"formula": "BaNb4O6", "space_group": "P4/mmm", "lattice_lengths_A": [4.181, 4.181, 8.195], "face": "(001)", "cells_in_the_ending": 1, "outer_planes_before_relaxing": "NbO₂, Nb₂O at 2.1 Å", "bare_work_function_eV": 3.14}, "film": {"formula": "Li", "space_group": "Im-3m", "lattice_lengths_A": [3.474, 3.474, 3.474], "face": "(110)", "cells_in_the_ending": 1, "outer_planes_before_relaxing": "Li, Li at 2.5 Å", "note": "The lattice lengths are the unstrained crystal's, and the bare levels the strained film's.", "bare_work_function_eV": 3.23}, "fit": "6 cells of Li(110) on 3 of BaNb₄O₆(001), with [1-1-1] along [110], in 52.4 Å² and 96 atoms; the film is strained by +4.2% and −1.7% in the plane and −1.6% along its normal", "values": {"work_of_separation_J_per_m2": 1.83, "shortest_distance_across_A": 1.86, "contact_potential_eV": 0.09}, "standard_errors": {}, "definitions": {"work_of_separation_J_per_m2": "The energy to part the interface into two relaxed slabs, with the film still strained.", "shortest_distance_across_A": "The shortest distance between an atom of the substrate and one of the film.", "contact_potential_eV": "The film's work function less the substrate's, on the bare faces that join."}, "search": ["the learned potential PET-MAD, with D3's dispersion, relaxed 32 placings of 2 pairs of endings, and has a work of separation of 2.07 J/m² for this one", "BaNb₄O₆ ends, before relaxing and in one cell of its face, in NbO₂, Nb₂O at 2.1 Å"], "other_endings": ["in the same DFT with BaNb₄O₆ ending in BaO, NbO₂ at 2.0 Å, which ranks 0.94 J/m² behind: contact potential +2.09 eV and work of separation 0.88 J/m² (its joined cell's furthest atom, of Li, moved 1.28 Å; less sure, for a rearranged joined cell)"], "bonding": "shortest distance across 1.86 Å (Li–O, the film's atom first); contacts within 1.17 times their covalent radii and 0.7 Å of both atoms' shortest: Li–O 24.8 per nm² at 1.86–2.26 Å", "structure": {"cell_A": [[4.181, 4.181, 0.0], [-8.362, 4.181, 0.0], [0.0, 0.0, 40.32]], "symbols": "Ba O O O Nb Nb Nb O Nb O O Ba O O O Nb Nb Nb O Nb O O Ba O O O Nb Nb Nb O Nb O O Ba O O O Nb Nb Nb O Nb O O Ba O O O Nb Nb Nb O Nb O O Ba O O O Nb Nb Nb O Nb O O Li Li Li Li Li Li Li Li Li Li Li Li Li Li Li Li Li Li Li Li Li Li Li Li Li Li Li Li Li Li", "substrate_atoms": 66, "positions_from_the_learned_potential_A": [[-4.18, 4.18, 7.55], [-2.1, 6.27, 7.44], [-4.18, 6.27, 9.39], [-2.09, 4.18, 9.39], [-2.09, 6.27, 9.48], [-4.18, 6.27, 11.52], [-2.09, 4.18, 11.52], [-4.18, 4.18, 11.5], [-2.09, 6.27, 13.54], [-4.18, 6.27, 13.63], [-2.09, 4.18, 13.63], [-4.18, 4.18, 15.61], [-2.09, 6.27, 15.61], [-4.18, 6.27, 17.58], [-2.1, 4.18, 17.61], [-2.08, 6.27, 17.69], [-4.19, 6.27, 19.67], [-2.08, 4.2, 19.72], [-4.18, 4.18, 19.77], [-2.09, 6.28, 21.69], [-4.18, 6.27, 21.83], [-2.15, 4.19, 21.88], [-8.36, 4.18, 7.55], [2.09, 2.09, 7.44], [-0.0, 2.09, 9.39], [-6.27, 4.18, 9.39], [2.09, 2.09, 9.48], [-0.0, 2.09, 11.52], [-6.27, 4.18, 11.52], [-4.18, 8.36, 11.5], [2.09, 2.09, 13.54], [0.0, 2.09, 13.63], [-6.27, 4.18, 13.63], [0.0, 0.0, 15.61], [2.09, 2.09, 15.61], [-0.0, 2.09, 17.61], [-6.28, 4.18, 17.58], [2.09, 2.1, 17.68], [0.01, 2.1, 19.72], [-6.27, 4.18, 19.67], [-4.18, 8.36, 19.77], [-6.26, 6.26, 21.69], [0.01, 2.02, 21.87], [-6.27, 4.18, 21.83], [0.0, 4.18, 7.55], [-2.1, 2.09, 7.44], [-4.18, 2.09, 9.39], [2.09, 4.18, 9.39], [-2.09, 2.09, 9.48], [-0.0, 6.27, 11.52], [2.09, 4.18, 11.52], [-0.0, 4.18, 11.5], [-2.09, 2.09, 13.54], [-4.18, 2.09, 13.63], [2.09, 4.18, 13.63], [0.0, 4.18, 15.61], [-2.09, 2.09, 15.61], [-4.18, 2.09, 17.61], [2.09, 4.18, 17.61], [-2.09, 2.09, 17.69], [-0.02, 6.26, 19.72], [2.08, 4.16, 19.72], [0.0, 4.18, 19.72], [-2.09, 2.09, 21.71], [-4.18, 2.16, 21.88], [2.14, 4.17, 21.87], [-1.84, 4.26, 32.88], [-0.09, 3.9, 30.54], [-1.83, 4.26, 28.15], [0.02, 4.11, 25.93], [-1.94, 4.2, 23.73], [-3.93, 2.17, 32.88], [-2.18, 1.81, 30.54], [-3.92, 2.17, 28.15], [-2.02, 1.97, 25.71], [0.06, 6.24, 23.74], [1.65, 3.56, 32.88], [-4.97, 7.38, 30.54], [1.65, 3.56, 28.15], [-4.85, 7.43, 25.72], [1.89, 4.18, 23.69], [-5.32, 4.96, 32.88], [-3.58, 4.6, 30.54], [-5.31, 4.96, 28.15], [-3.85, 4.37, 25.86], [-4.23, 4.24, 21.99], [-0.44, 1.47, 32.88], [-7.06, 5.29, 30.54], [-0.44, 1.47, 28.15], [-6.85, 5.37, 25.64], [-0.08, 2.17, 23.71], [-3.23, 7.05, 32.88], [-1.48, 6.69, 30.54], [-3.22, 7.05, 28.15], [-1.87, 6.53, 25.66], [-4.12, 8.3, 22.03]], "relaxed_positions_A": [[-4.18, 4.18, 7.55], [-2.1, 6.27, 7.44], [-4.18, 6.27, 9.39], [-2.09, 4.18, 9.39], [-2.09, 6.27, 9.48], [-4.18, 6.27, 11.52], [-2.09, 4.18, 11.52], [-4.18, 4.18, 11.5], [-2.09, 6.27, 13.54], [-4.18, 6.27, 13.63], [-2.09, 4.18, 13.63], [-4.18, 4.18, 15.61], [-2.09, 6.27, 15.61], [-4.18, 6.27, 17.58], [-2.09, 4.18, 17.62], [-2.09, 6.27, 17.69], [-4.18, 6.27, 19.66], [-2.08, 4.19, 19.72], [-4.18, 4.18, 19.8], [-2.1, 6.28, 21.73], [-4.18, 6.27, 21.8], [-2.18, 4.19, 21.86], [-8.36, 4.18, 7.55], [2.09, 2.09, 7.44], [-0.0, 2.09, 9.39], [-6.27, 4.18, 9.39], [2.09, 2.09, 9.48], [-0.0, 2.09, 11.52], [-6.27, 4.18, 11.52], [-4.18, 8.36, 11.5], [2.09, 2.09, 13.54], [0.0, 2.09, 13.63], [-6.27, 4.18, 13.63], [0.0, 0.0, 15.61], [2.09, 2.09, 15.61], [-0.0, 2.09, 17.62], [-6.27, 4.18, 17.58], [2.09, 2.09, 17.69], [0.0, 2.1, 19.72], [-6.27, 4.18, 19.66], [-4.18, 8.36, 19.8], [-6.27, 6.26, 21.72], [0.01, 1.99, 21.85], [-6.27, 4.18, 21.8], [0.0, 4.18, 7.55], [-2.1, 2.09, 7.44], [-4.18, 2.09, 9.39], [2.09, 4.18, 9.39], [-2.09, 2.09, 9.48], [-0.0, 6.27, 11.52], [2.09, 4.18, 11.52], [-0.0, 4.18, 11.5], [-2.09, 2.09, 13.54], [-4.18, 2.09, 13.63], [2.09, 4.18, 13.63], [0.0, 4.18, 15.61], [-2.09, 2.09, 15.61], [-4.18, 2.09, 17.63], [2.09, 4.18, 17.62], [-2.09, 2.09, 17.7], [-0.01, 6.26, 19.72], [2.08, 4.17, 19.72], [-0.0, 4.18, 19.77], [-2.09, 2.09, 21.73], [-4.19, 2.19, 21.86], [2.18, 4.17, 21.85], [-1.83, 4.29, 32.98], [-0.09, 3.93, 30.64], [-1.82, 4.29, 28.26], [0.01, 4.09, 25.99], [-1.93, 4.19, 23.72], [-3.92, 2.2, 32.98], [-2.18, 1.84, 30.64], [-3.92, 2.2, 28.26], [-2.04, 1.97, 25.74], [0.05, 6.21, 23.72], [1.65, 3.59, 32.98], [-4.96, 7.41, 30.64], [1.66, 3.59, 28.26], [-4.82, 7.46, 25.77], [1.9, 4.17, 23.69], [-5.31, 4.98, 32.98], [-3.57, 4.62, 30.64], [-5.31, 4.98, 28.26], [-3.82, 4.4, 25.89], [-4.23, 4.24, 22.06], [-0.44, 1.5, 32.98], [-7.05, 5.32, 30.64], [-0.43, 1.5, 28.26], [-6.81, 5.4, 25.68], [-0.05, 2.17, 23.7], [-3.22, 7.07, 32.98], [-1.48, 6.71, 30.64], [-3.22, 7.07, 28.26], [-1.85, 6.54, 25.7], [-4.13, 8.3, 22.07]], "largest_force_eV_per_A": 0.031}, "notes_on_the_results": {"known_limit": "The crystals have begun to react or mix, which the values include, where atoms have lost at least half of their shortest bonds to their own crystal and are bonded to the other: 2 Li of Li (from Li to O).", "warnings": ["The joined cell has rearranged, moving an atom of Li in Li by 2.0 Å, and another search could end elsewhere."]}, "run_times": ["structure search with the learned potential PET-MAD and D3 (96 atoms): 133 s on 16 vCPUs (Intel Xeon).", "r²SCAN+rVV10 relaxation of a slab in our DFT code, 5 runs (30 to 96 atoms): 12 to 174 s each on 16 vCPUs (AMD EPYC, Intel Xeon).", "r²SCAN+rVV10 single point of a slab in our DFT code, 5 runs (30 to 96 atoms): 22 to 184 s each on 16 vCPUs (AMD EPYC, Intel Xeon)."]}